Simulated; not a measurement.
{"formula": "GaN", "space_group": "P6_3mc", "property": "second-order optical susceptibility", "method": {"name": "r²SCAN perturbation theory to third order, for the electrons at low frequency with the ions held", "program": "The DFT code, with our own scripts for the figures over directions", "known_error": "In our tests on 17 crystals with gaps over 1.5 eV in r²SCAN, a main entry was typically 15% from the one measured with infrared light and at worst 3 times it, in NaNO₂, and small entries were far rougher."}, "notes": ["The response has local fields but no excitons, and keeps r²SCAN's own gap, which is about 2.4 eV on its k-mesh, though a mesh can miss the band edges.", "d is half of χ⁽²⁾, in Voigt's notation with x along a and z along c. Symmetry, and Kleinman's at low frequency, gives the entries that aren't listed, and all change sign in the inverted crystal.", "A powder's d is Kurtz and Perry's root mean square over orientations, which ignores phase matching. The largest d is a size, without its sign.", "The remaining notes are on the crystal's structure and ground state.", "The gap in r²SCAN is typically 20 to 30% too narrow, by our tests."], "structure": {"cell": {"a": 3.183, "c": 5.183}, "sites": [["Ga", "2b", "1/3", "2/3", 0], ["N", "2b", "1/3", "2/3", 0.3769]], "relaxed_in": "r²SCAN", "starting_structure": "a calculated one from the Materials Project"}, "values": {"powder_d_pm_per_V": 2.33, "largest_d_with_pump_and_harmonic_polarised_alike_pm_per_V": 3.55, "light_polarised_for_that_d": "along c", "d_pm_per_V": {"d33": 3.55, "d31": -2.32}, "refractive_indices_for_light_polarised": {"across c": 2.317, "along c": 2.352}, "miller_ratio_pm_per_V": 0.027}, "measured": ["Measured: refractive index 2.3 (wurtzite, in the basal plane, 298 K, average between LO phonon and gap (n infinity)).", "Measured: refractive index 2.4 (wurtzite, along c, 298 K, average between LO phonon and gap (n infinity)).", "Measured: refractive index 2.35 (single crystal, in the basal plane, long-wavelength electronic limit n_inf, extrapolated).", "Measured: refractive index 2.31 (single crystal, along c, long-wavelength electronic limit n_inf, extrapolated).", "Measured: refractive index 2.29 (wurtzite, in the basal plane, 300 K, long-wavelength limit, extrapolated to 0 eV, interference)."], "ground_state": {"method": "r²SCAN", "program": "dft", "energy_above_hull_meV_per_atom": 0, "magnetic_order": "none"}, "notes_on_the_results": {"notes": ["Miller's ratio is the powder's d over the cube of the mean linear susceptibility. The run bounds its own numerical error at 0.03 pm/V in an entry of d."]}, "run_times": {"this_property": ["r²SCAN DFPT Raman tensors and χ⁽²⁾ with their ground state (4 atoms, 245 k-points, 1,152-point k-mesh for the field's response in a reduced basis): 4.7 min on 16 vCPUs (Intel Xeon)."]}}